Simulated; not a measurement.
{"series": "Core levels of the products of the adsorption of light diatomic gases on bare Ta(110)", "what_changes": "the molecule", "about": "These values are gathered from the members' own records, and the series may have further members that aren't given here. A pair of members is compared in the methods that have both. The methods disagree on it if two put it in opposite orders, each by more than any stated margin, and it's otherwise too close to tell if one is within that margin. Signs are counted likewise. A percentage is null where the mean size is within the margin. Agreement between methods doesn't show that they're right.", "quantities": [{"quantity": "O 1s binding energy from the Fermi level, in eV", "methods_and_checks": ["Plane-wave PAW DFT in VASP 6.6.1, as the difference of total energies with and without a core hole, corrected on a surface for the hole's periodic images. Each functional takes the same structure, which r²SCAN+rVV10 in our DFT code relaxed, mostly from a learned potential's proposal. Each element's binding energies are tied to one measured line, so the functionals' agreement on their size shows little, and it's their changes between members that test them. The runs have a frozen core, and on our test molecules r²SCAN's 2p shifts of Al, Si, P and S were on average 6 to 7% larger than all-electron PySCF's, by up to 0.6 eV, and some metals' were off by as large a share or more. A small shift whose initial- and final-state parts nearly cancel can be off by a larger one. A member with unlike atoms of an element gives the sort that its note names. Unless the quantity names an element, that atom can be of another element from one member to the next, as the one that binds comes first. Outside metals each face has its own zero, its vacuum level, so a change of binding energy between faces includes that of their potentials, and spectra wouldn't show it as it stands. Members can differ in their site and coverage, and their own records have the known errors."], "members": [{"member": "NO", "note": "1s of O, bonded to 3 Ta of the surface", "r²SCAN": 530.59, "RPBE": 530.62, "PBEsol": 530.79}, {"member": "O2", "note": "1s of O, bonded to 3 Ta of the surface", "r²SCAN": 530.59, "RPBE": 530.62, "PBEsol": 530.81}], "agreement": {"margin": 0.1, "all methods": {"on_each_member's_sign": {"agree": 2, "disagree": 0}, "on_each_pair's_order": {"agree": 0, "disagree": 0, "too_close_to_tell": 1}}, "RPBE against r²SCAN": {"on_each_member's_sign": {"agree": 2, "disagree": 0}, "on_each_pair's_order": {"agree": 0, "disagree": 0, "too_close_to_tell": 1}, "mean_difference": 0.03, "mean_absolute_difference_as_percent_of_the_mean_size": 0.0, "mean_absolute_difference_in_changes_between_members_as_percent_of_their_mean_size": null}, "PBEsol against r²SCAN": {"on_each_member's_sign": {"agree": 2, "disagree": 0}, "on_each_pair's_order": {"agree": 0, "disagree": 0, "too_close_to_tell": 1}, "mean_difference": 0.21, "mean_absolute_difference_as_percent_of_the_mean_size": 0.0, "mean_absolute_difference_in_changes_between_members_as_percent_of_their_mean_size": null}}}, {"quantity": "shift from the substrate's own line, of a surface atom that the species has changed, in eV", "methods_and_checks": ["Plane-wave PAW DFT in VASP 6.6.1, as the difference of total energies with and without a core hole, corrected on a surface for the hole's periodic images. Each functional takes the same structure, which r²SCAN+rVV10 in our DFT code relaxed, mostly from a learned potential's proposal. Each element's binding energies are tied to one measured line, so the functionals' agreement on their size shows little, and it's their changes between members that test them. The runs have a frozen core, and on our test molecules r²SCAN's 2p shifts of Al, Si, P and S were on average 6 to 7% larger than all-electron PySCF's, by up to 0.6 eV, and some metals' were off by as large a share or more. A small shift whose initial- and final-state parts nearly cancel can be off by a larger one. A member with unlike atoms of an element gives the sort that its note names. Unless the quantity names an element, that atom can be of another element from one member to the next, as the one that binds comes first. Outside metals each face has its own zero, its vacuum level, so a change of binding energy between faces includes that of their potentials, and spectra wouldn't show it as it stands. Members can differ in their site and coverage, and their own records have the known errors."], "members": [{"member": "NO", "note": "4f7/2 of surface Ta bonded to 9 Ta, and to O and N of the species", "r²SCAN": 0.88, "RPBE": 0.79, "PBEsol": 0.77}, {"member": "O2", "note": "4f7/2 of surface Ta bonded to 10 Ta, and to 2 O of the species", "r²SCAN": 1.17, "RPBE": 1.07, "PBEsol": 1.05}], "agreement": {"margin": 0.1, "all methods": {"on_each_member's_sign": {"agree": 2, "disagree": 0}, "on_each_pair's_order": {"agree": 1, "disagree": 0}}, "RPBE against r²SCAN": {"on_each_member's_sign": {"agree": 2, "disagree": 0}, "on_each_pair's_order": {"agree": 1, "disagree": 0}, "mean_difference": -0.095, "mean_absolute_difference_as_percent_of_the_mean_size": 9.3, "mean_absolute_difference_in_changes_between_members_as_percent_of_their_mean_size": 3.4}, "PBEsol against r²SCAN": {"on_each_member's_sign": {"agree": 2, "disagree": 0}, "on_each_pair's_order": {"agree": 1, "disagree": 0}, "mean_difference": -0.115, "mean_absolute_difference_as_percent_of_the_mean_size": 11.2, "mean_absolute_difference_in_changes_between_members_as_percent_of_their_mean_size": 3.4}}}]}